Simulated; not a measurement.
{"material": "amorphous SiO₂/largely crystalline HfO₂ with an oxide layer of 75% Sn and 25% Y", "family": "dipole layers between amorphous silica and largely crystalline hafnia", "design": {"dopant": "Sn", "codopant": "Y", "share": 25}, "added_cations_1e14_per_cm2": {"Sn": 5.44, "Y": 1.81}, "method": "Learned potentials made this structure. NEP89 quenched the two films, and PET-MAD relaxed them, and then, with every mass set to 25 u, melted the middle of the stack at 5000 K, held it at 3200 K for 4.5 ps, cooled it to 1400 K in 9 ps and then to 100 K, and relaxed it. r²SCAN at 500 eV (PAW, Γ point, dipole correction) then relaxed it for up to 12 steps, towards 0.12 eV/Å. Atoms tagged 0 stayed where the potentials put them, and those tagged 2 moved as one body. The undoped stacks' and crystalline oxides' values were calculated beforehand in the DFT code, with the same PAW files. A threshold shift is the vacuum step of a blank, which is the same stack with a layer of HfO₂, less this stack's.", "check_against_measurements": "This method missed its check: for six elements, differences between mean shifts were 0.32 V off, where 0.25 was allowed and predicting no change gives 0.44. That supports a large change's direction, and not its size. The other quantities are unchecked. No measured shift was compared for Sn. Measured with Y alone, in other stacks: −0.14 V for 0.1 nm of its oxide, and −0.22 V for 0.7 nm (Zheng et al., IEEE Transactions on Electron Devices, 2022).", "limits": "There is no silicon channel, gate metal or fixed charge, and the layer was put at the interface by hand. The potentials have no explicit long-range electrostatics. PET-MAD's energies favour large dipoles more than r²SCAN's do, so it probably exaggerates differences between layers. The slab's free faces can set its gap. The melt's height is fixed by an assumed volume for each oxide, which the added thickness mostly repeats.", "note": "This is one small glass. Its step scatters from glass to glass by 0.6 to 1.2 V, depending on the layer, so only the mean of many is a prediction. A state's shares are as the DFT code divides it among the atoms, and another division would give other shares.", "zero_of_the_shifts": "The blank only adds HfO₂ to HfO₂, which should shift nothing, yet its vacuum step lies 0.26 ± 0.05 V from that of the stack with no layer, for an unknown cause. So the zero of these shifts is unsure by about that much, and those from the blank were mostly more negative than the measured ones. This layer's mean shift is negative from the blank and positive from the stack with no layer, so the calculation doesn't show which way it moves a threshold.", "threshold_shift_of_all_cells_V": {"mean": -0.056, "standard_error": 0.067, "cells": 123, "mean_from_the_stack_with_no_layer": 0.187}, "r2SCAN": {"vacuum_step_hafnia_less_silica_eV": -2.245, "slab_gap_eV": 3.091, "highest_filled_state_shares": {"O": 0.94, "Si": 0.03, "Hf": 0.01, "Y": 0.01, "Sn": 0.0}, "lowest_empty_state_shares": {"O": 0.59, "Si": 0.02, "Hf": 0.09, "Y": 0.0, "Sn": 0.29}, "threshold_shift_V": 0.955, "largest_force_left_eV_per_angstrom": 0.085, "dopants": {"Sn": {"effective_coordination_number": 5.19, "oxygen_bond_angstrom": 2.029, "share_of_its_oxygens_on_Si": 0.21, "share_of_its_oxygens_on_Hf": 0.75}, "Y": {"effective_coordination_number": 5.02, "oxygen_bond_angstrom": 2.221, "share_of_its_oxygens_on_Si": 0.44, "share_of_its_oxygens_on_Hf": 0.56}}, "Si_O_Si_bridges": 44, "oxygens_on_one_Si": 8, "O_O_bonds": 0}, "structure_from_the_learned_potentials": {"cell_angstrom": [10.5, 10.5, 30.0], "elements": "O Si O Si O O O Si Si Si Si O O O O O O O Si O O O O O O O O Si Si O O O Si Si Si Si O O O O O Si O Si Si O O Si O O O Si Si Si O O Si O O O O O O O O O O Si Si O O Si O O O Hf Hf O O O O Hf Hf O O Hf O O O Hf Hf O Hf O O O O O O Hf Hf Hf O Hf Hf O O O O O O O O O Hf Hf Hf O O O O Hf Hf O O O Hf O O Hf O Hf Hf O Hf O O O O Hf O O O O Y O O O O O Y O O Sn O O Sn O Sn O Sn O O O Sn Sn O", "tags": "00011100100010000111001100100010110000110000111000011111110011111011111012211122112222122111112111222211121111111112222122222211112121212212222211111111111111111111111", "positions_angstrom": [[5.39, 8.342, 6.133], [2.246, 3.444, 6.217], [2.34, 6.485, 8.201], [1.912, 8.886, 11.877], [8.98, 5.433, 10.773], [5.388, 0.374, 11.643], [1.194, 2.421, 5.499], [0.856, 8.887, 6.715], [7.62, 5.775, 9.953], [4.861, 2.137, 6.831], [2.404, 6.354, 6.572], [0.125, 1.775, 7.824], [8.56, 10.001, 11.228], [1.341, 10.381, 6.278], [5.27, 7.155, 8.448], [6.27, 3.005, 6.843], [5.158, 4.375, 8.692], [3.154, 3.715, 10.396], [0.919, 1.238, 11.053], [1.08, 4.995, 11.563], [3.773, 2.955, 5.924], [7.704, 4.504, 8.727], [7.454, 1.557, 12.47], [3.044, 4.448, 13.029], [3.962, 6.274, 6.203], [1.108, 8.76, 8.313], [2.305, 8.057, 10.506], [6.443, 4.4, 7.696], [5.823, 9.786, 6.746], [7.312, 9.922, 6.158], [9.897, 1.408, 10.409], [1.628, 7.661, 5.977], [5.346, 7.483, 14.307], [6.983, 5.673, 12.803], [0.986, 2.712, 8.804], [5.941, 8.342, 9.304], [6.418, 5.698, 6.704], [5.719, 9.681, 8.375], [1.444, 2.408, 12.069], [1.026, 10.204, 11.518], [4.353, 1.982, 8.382], [0.433, 1.247, 6.321], [5.031, 0.62, 6.273], [8.786, 10.09, 6.71], [8.449, 0.239, 12.72], [5.208, 8.514, 10.693], [5.519, 8.671, 13.238], [1.553, 7.498, 9.214], [9.752, 8.802, 6.447], [9.444, 0.815, 5.858], [1.853, 4.984, 5.882], [2.263, 3.832, 11.798], [0.015, 5.229, 10.368], [4.86, 9.414, 11.98], [9.772, 0.837, 13.477], [7.685, 4.322, 16.812], [6.401, 1.539, 11.199], [5.478, 2.78, 10.787], [0.121, 3.906, 9.451], [8.699, 10.322, 8.326], [7.286, 1.268, 9.863], [7.381, 7.396, 9.533], [6.419, 7.866, 15.515], [0.272, 6.635, 9.632], [1.766, 1.615, 9.723], [2.088, 3.343, 7.816], [9.358, 2.95, 15.308], [8.686, 0.451, 9.858], [4.461, 3.183, 9.565], [6.589, 5.573, 11.224], [7.481, 4.25, 13.382], [5.295, 6.881, 6.846], [3.608, 0.691, 19.933], [7.761, 0.536, 24.497], [7.433, 9.286, 22.684], [4.54, 5.749, 20.361], [7.493, 0.159, 18.351], [0.896, 7.578, 20.838], [10.202, 0.541, 24.446], [4.905, 9.293, 22.487], [8.814, 0.483, 19.971], [9.94, 4.8, 16.288], [1.071, 4.036, 22.972], [2.51, 4.035, 24.499], [4.952, 7.541, 24.446], [8.907, 5.786, 24.072], [9.185, 6.816, 16.173], [7.761, 4.036, 24.501], [2.184, 2.286, 22.684], [10.101, 2.133, 20.382], [9.992, 9.365, 20.372], [9.731, 9.286, 15.575], [7.147, 4.135, 18.817], [6.025, 0.487, 20.817], [2.511, 0.535, 24.498], [5.85, 5.921, 18.804], [6.012, 0.125, 16.939], [3.552, 3.799, 20.395], [7.433, 2.288, 22.685], [3.656, 5.786, 24.073], [3.657, 9.285, 24.072], [6.321, 4.038, 22.974], [8.599, 8.824, 18.345], [10.031, 6.01, 20.355], [2.134, 0.54, 18.1], [2.183, 9.286, 22.684], [3.919, 7.488, 15.042], [6.028, 7.488, 20.911], [8.371, 5.719, 19.222], [0.622, 4.166, 20.666], [8.628, 3.146, 19.573], [6.085, 4.048, 20.724], [6.032, 2.273, 18.572], [0.745, 9.464, 18.734], [4.862, 2.191, 20.363], [1.07, 0.536, 22.973], [8.907, 2.287, 24.074], [10.202, 4.042, 24.443], [10.156, 2.293, 22.488], [8.806, 7.695, 20.734], [7.762, 7.536, 24.498], [1.071, 7.536, 22.97], [8.906, 9.286, 24.073], [2.511, 7.535, 24.496], [10.155, 9.296, 22.487], [10.155, 5.795, 22.487], [4.662, 9.358, 20.329], [2.9, 5.726, 18.95], [0.692, 0.428, 20.974], [2.101, 7.592, 19.024], [2.183, 5.785, 22.684], [4.863, 1.746, 16.863], [6.321, 7.536, 22.972], [3.39, 9.158, 18.612], [6.32, 0.536, 22.972], [1.831, 7.833, 16.953], [7.434, 5.786, 22.686], [10.202, 7.541, 24.443], [3.585, 7.579, 20.535], [3.656, 2.285, 24.074], [4.906, 2.292, 22.49], [4.951, 4.04, 24.445], [4.952, 0.538, 24.444], [4.905, 5.795, 22.489], [2.229, 6.218, 13.975], [8.539, 0.947, 16.979], [3.308, 2.569, 17.89], [7.813, 9.729, 13.788], [1.326, 7.889, 12.961], [3.513, 0.31, 16.56], [4.553, 8.91, 16.766], [0.598, 4.309, 17.71], [8.077, 6.81, 13.223], [2.068, 3.846, 18.952], [3.318, 9.524, 12.357], [6.05, 8.979, 18.811], [7.403, 3.33, 15.071], [0.672, 5.262, 14.964], [7.292, 7.428, 19.354], [0.173, 6.798, 18.636], [8.31, 8.056, 14.724], [5.634, 2.614, 15.301], [5.604, 6.053, 13.615], [1.099, 2.046, 19.085], [9.86, 0.899, 15.471], [10.371, 8.21, 17.147], [0.951, 0.817, 16.559]]}, "structure_after_r2SCAN": {"cell_angstrom": [10.5, 10.5, 30.0], "elements": "O Si O Si O O O Si Si Si Si O O O O O O O Si O O O O O O O O Si Si O O O Si Si Si Si O O O O O Si O Si Si O O Si O O O Si Si Si O O Si O O O O O O O O O O Si Si O O Si O O O Hf Hf O O O O Hf Hf O O Hf O O O Hf Hf O Hf O O O O O O Hf Hf Hf O Hf Hf O O O O O O O O O Hf Hf Hf O O O O Hf Hf O O O Hf O O Hf O Hf Hf O Hf O O O O Hf O O O O Y O O O O O Y O O Sn O O Sn O Sn O Sn O O O Sn Sn O", "tags": "00011100100010000111001100100010110000110000111000011111110011111011111012211122112222122111112111222211121111111112222122222211112121212212222211111111111111111111111", "positions_angstrom": [[5.39, 8.342, 6.133], [2.246, 3.444, 6.217], [2.34, 6.485, 8.201], [1.88, 8.895, 11.835], [8.959, 5.453, 10.744], [5.48, 0.272, 11.714], [1.194, 2.421, 5.499], [0.856, 8.887, 6.715], [7.634, 5.791, 9.865], [4.861, 2.137, 6.831], [2.404, 6.354, 6.572], [0.125, 1.775, 7.824], [8.382, 9.963, 11.127], [1.341, 10.381, 6.278], [5.27, 7.155, 8.448], [6.27, 3.005, 6.843], [5.158, 4.375, 8.692], [3.109, 3.715, 10.411], [0.856, 1.206, 11.031], [1.041, 4.986, 11.578], [3.773, 2.955, 5.924], [7.704, 4.504, 8.727], [7.41, 1.586, 12.5], [2.908, 4.375, 13.114], [3.962, 6.274, 6.203], [1.108, 8.76, 8.313], [2.319, 8.036, 10.502], [6.443, 4.4, 7.696], [5.823, 9.786, 6.746], [7.312, 9.922, 6.158], [9.829, 1.389, 10.42], [1.628, 7.661, 5.977], [5.133, 7.086, 14.086], [6.94, 5.573, 12.552], [0.986, 2.712, 8.804], [5.941, 8.342, 9.304], [6.418, 5.698, 6.704], [5.719, 9.681, 8.375], [1.37, 2.371, 12.056], [0.942, 10.154, 11.421], [4.353, 1.982, 8.382], [0.433, 1.247, 6.321], [5.031, 0.62, 6.273], [8.786, 10.09, 6.71], [8.307, 0.11, 12.632], [5.192, 8.484, 10.682], [5.222, 8.44, 13.211], [1.553, 7.498, 9.214], [9.752, 8.802, 6.447], [9.444, 0.815, 5.858], [1.853, 4.984, 5.882], [2.205, 3.796, 11.824], [0.0, 5.23, 10.365], [4.789, 9.356, 11.961], [9.7, 0.512, 13.321], [7.323, 3.814, 16.303], [6.335, 1.519, 11.184], [5.365, 2.726, 10.827], [0.121, 3.906, 9.451], [8.699, 10.322, 8.326], [7.25, 1.331, 9.862], [7.4, 7.42, 9.501], [6.196, 7.493, 15.303], [0.273, 6.636, 9.638], [1.731, 1.598, 9.723], [2.088, 3.343, 7.816], [9.106, 2.562, 14.972], [8.629, 0.467, 9.82], [4.418, 3.195, 9.556], [6.514, 5.456, 10.999], [7.65, 4.294, 13.218], [5.295, 6.881, 6.846], [3.268, 0.138, 19.572], [7.45, 0.036, 23.935], [7.122, 8.786, 22.121], [4.261, 5.26, 19.824], [7.118, -0.174, 18.05], [0.588, 7.05, 20.266], [9.891, 0.041, 23.884], [4.594, 8.793, 21.925], [8.503, 0.038, 19.62], [9.552, 4.448, 15.951], [0.76, 3.536, 22.41], [2.199, 3.535, 23.937], [4.64, 7.041, 23.883], [8.596, 5.286, 23.51], [8.762, 6.513, 15.813], [7.45, 3.536, 23.939], [1.873, 1.786, 22.122], [9.812, 1.642, 19.849], [9.665, 8.866, 19.84], [9.483, 9.006, 15.284], [6.87, 3.679, 18.285], [5.744, 0.02, 20.196], [2.2, 0.035, 23.936], [5.581, 5.443, 18.277], [5.869, -0.214, 16.403], [3.212, 3.392, 20.002], [7.122, 1.788, 22.123], [3.345, 5.286, 23.511], [3.346, 8.785, 23.51], [6.01, 3.538, 22.412], [8.307, 8.441, 17.974], [9.704, 5.481, 19.804], [1.934, 0.047, 17.73], [1.872, 8.786, 22.122], [3.746, 7.023, 14.862], [5.737, 7.019, 20.346], [8.102, 5.288, 18.562], [0.373, 3.7, 20.151], [8.39, 2.823, 19.171], [5.756, 3.555, 20.16], [5.854, 1.765, 18.088], [0.473, 8.943, 18.213], [4.47, 1.754, 19.758], [0.759, 0.036, 22.411], [8.596, 1.787, 23.512], [9.891, 3.542, 23.88], [9.845, 1.794, 21.926], [8.503, 7.155, 20.215], [7.451, 7.036, 23.936], [0.76, 7.037, 22.408], [8.595, 8.786, 23.511], [2.2, 7.035, 23.934], [9.844, 8.796, 21.925], [9.844, 5.295, 21.925], [4.349, 8.859, 19.821], [2.674, 5.224, 18.353], [0.417, -0.096, 20.404], [1.825, 7.052, 18.469], [1.872, 5.285, 22.122], [4.695, 1.373, 16.334], [6.01, 7.036, 22.41], [3.078, 8.662, 18.089], [6.009, 0.036, 22.41], [1.486, 7.259, 16.354], [7.123, 5.286, 22.124], [9.891, 7.042, 23.881], [3.277, 7.07, 19.992], [3.345, 1.786, 23.512], [4.595, 1.792, 21.928], [4.64, 3.54, 23.883], [4.641, 0.038, 23.882], [4.594, 5.295, 21.927], [1.84, 6.102, 13.981], [8.41, 0.617, 16.872], [3.286, 2.101, 17.724], [7.498, 9.698, 13.674], [1.312, 7.918, 12.94], [3.326, -0.035, 16.183], [4.401, 8.595, 16.342], [0.361, 3.749, 17.179], [7.853, 6.886, 12.835], [1.789, 3.386, 18.486], [3.254, 9.661, 12.237], [5.739, 8.552, 18.286], [7.2, 2.885, 14.44], [0.16, 4.992, 14.576], [7.007, 6.976, 18.783], [-0.089, 6.224, 18.078], [7.984, 7.919, 14.469], [5.412, 2.219, 14.725], [5.516, 5.743, 13.338], [0.891, 1.578, 18.641], [9.651, 0.611, 15.309], [10.079, 7.758, 16.708], [0.834, 0.446, 16.185]]}, "run_times": ["melt and quench of 2 cells with the learned potential PET-MAD, 64 runs (167 atoms): 2,192 to 5,399 s each on 4 vCPUs (AMD EPYC, Intel Xeon).", "r²SCAN relaxation, 127 runs (167 atoms): 117 to 1,279 s each on 16 vCPUs (AMD EPYC, Intel Xeon).", "HSE06 single point, 4 runs (167 atoms): 496 to 995 s each on 16 vCPUs (AMD EPYC, Intel Xeon)."]}